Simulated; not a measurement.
{"formula": "CaIr3Ga2", "space_group": "P6/mmm", "property": "optical response and colour of a metal", "method": {"name": "r²SCAN", "program": "dft", "known_error": "In our tests on 21 metals, its reflectance near 633 nm missed the measured one by 4 percentage points in the median, but by 19 to 28 in copper, TiN and AuAl₂, and in an earlier test by 38 in VN."}, "notes": ["The spectrum is that of independent particles, without local fields or spin–orbit coupling. The free electrons' damping isn't calculated, but taken as 0.1 eV. The transitions between bands are smeared by 0.1 eV, and their lifetimes, which would smooth peaks and dips, are left out.", "A reflectance is a flat surface's at normal incidence, and the colour is that of its mirror reflection in daylight. They and ε are means over polarisations. The film is free-standing and has that mean ε, and the sunlight is AM1.5G. The sphere is far smaller than the wavelength, and a value for a range is a mean over photon energy.", "The lowest plasmon is taken as the first energy at which ε₁ rises through zero with an ε₂ under 2, or under 5 if that zero is sharp. The strongest peak of energy loss can lie far higher."], "values": {"unscreened_plasma_energy_of_free_electrons_eV": 5.62, "least_unscreened_plasma_energy_over_polarisations_eV": 3.79, "polarisation_of_plasmon_and_onset": "along c", "lowest_plasmon_eV": 5.37, "interband_onset_eV": null, "reflectance_percent": {"450 nm": 54, "550 nm": 62, "633 nm": 71, "650 nm": 73}, "permittivity_at_633_nm": {"ε1": -15, "ε2": 13}, "interband_ε2": {"0.5 eV": 22, "0.75 eV": 36, "1 eV": 59, "1.25 eV": 45, "1.5 eV": 34, "2 eV": 12, "3 eV": 7.3, "5 eV": 4.8}, "plasmonic_quality_−ε1/ε2_at_633_nm": 1.1, "colour_CIELAB": {"L*": 83, "a*": 3, "b*": 8, "C*": 9}, "sunlight_absorbed_by_an_opaque_piece_percent": 32, "daylight_through_a_10_nm_film_percent": 33, "width_of_hyperbolic_range_eV": 0.0, "absorption_of_a_small_sphere_in_water_um2_per_um3": {"400 to 700 nm": 23, "700 to 1350 nm": 3.3}, "mean_interband_ε2_from_800_to_2500_nm": 42}, "structure": {"cell": {"a": 5.545, "c": 3.877}, "sites": [["Ca", "1a", 0, 0, 0], ["Ir", "3g", 0.5, 0, 0.5], ["Ga", "2c", "1/3", "2/3", 0]], "relaxed_in": "r²SCAN", "starting_structure": "a calculated one from the Alexandria database"}, "ground_state": {"method": "r²SCAN", "program": "dft", "energy_above_hull_meV_per_atom": 34, "magnetic_order": "none"}, "notes_on_the_results": {"notes": ["The free electrons' plasma energy is 5.62 eV (3.8 across c and 8.1 along c). The plasmon is given for light polarised along c, where the crystal conducts best. With the transitions between bands, the lowest plasmon lies at 5.37 eV, where that polarisation's ε₁ rises through zero and ε₂, with the free electrons' part, is 3.9. With such a loss a zero counts only if its width is under a fifth of its energy, and this one's width is 1.06 eV. By axis, the lowest plasmons are: none under 8 eV (a zero at 0.48 eV is too damped) across c and 5.37 eV along c.", "Up to 8 eV, the mean ε₂ of the transitions between bands has local peaks of 57 at 1.0 eV and 6.6 at 6.6 eV. For light polarised along c, the ε₂ of the transitions between bands is already over 1 at 0.3 eV, the lowest energy that is looked at, so no onset is given. A clear window, in which it stays under 1 just above the plasmon, is looked for only where the plasmon lies under 5 eV.", "At 633 nm, by axis, ε is −10 + 12i across c and −23 + 15i along c. Depending on the polarisation, it reflects 67% across c and 81% along c, a contrast of 14 points.", "Between 0.5 and 5 eV, a small sphere of it in water absorbs with its most prominent peak at 4.12 eV, where its cross-section for each volume is 74 μm² per μm³ and ε is −1.2 + 4.6i for the polarisation that absorbs most. The sphere's plasmon needs ε₁ near −3.5 and a small ε₂.", "From 6.30 eV to 7.58 eV, ε₁ is negative for one polarisation and positive for another, and that is the widest of several such stretches. But to count as hyperbolic it has to be larger in size than ε₂ in both, and no such range is 0.05 eV wide. Within that stretch it comes nearest at 6.68 eV, where ε is 2.1 + 7.2i across c and −0.67 + 5.3i along c.", "The remaining notes are on the crystal's structure and ground state.", "Spin–orbit coupling takes the ground state's density of states at the Fermi level from 0.60 to 0.73 per eV per atom."]}, "run_times": {"this_property": ["r²SCAN single point with independent-particle optics (6 atoms, 704 k-points, 97 bands, k·p interpolation between the k-points): 60 s on 4 vCPUs (AMD EPYC)."]}}